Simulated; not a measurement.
{"formula": "Cs4PbBr6", "space_group": "R-3c", "property": "electric field gradients and quadrupole couplings", "method": {"name": "r²SCAN+rVV10", "program": "dft", "known_error": "In our tests on 74 crystals, 83 quadrupole couplings of various elements lay typically 10% from the measured ones, and within 25% four times in five, though small ones can be far off."}, "notes": ["The gradients are for atoms at rest. Vzz is the tensor's principal value of largest size. A coupling is the size of eQVzz/h, for the isotope's tabulated quadrupole moment Q (Stone, IAEA, INDC(NDS)-0833, 2021). A site's number counts its element's sites in the structure's order.", "Spin–orbit coupling is left out, which can move the gradients at and beside Pb. In our tests it moved some heavy elements' by next to nothing, and Bi's in Bi₂Se₃ by over half.", "We haven't compared a gradient at Pb with measurement, so the known error doesn't cover it.", "The remaining notes are on the crystal's structure and ground state.", "Without spin–orbit coupling, the gap in r²SCAN+rVV10 of a halide of Tl or Pb is typically about 10% too narrow.", "With spin–orbit coupling a gap in r²SCAN+rVV10 is usually too narrow, so it needn't be nearer the real one than the gap without."], "structure": {"cell": {"a": 13.597, "c": 17.244}, "sites": [["Cs", "6a", 0, 0, 0.25], ["Cs", "18e", 0.3769, 0, 0.25], ["Pb", "6b", 0, 0, 0], ["Br", "36f", 0.0297, 0.1948, 0.398]], "relaxed_in": "r²SCAN+rVV10", "starting_structure": "a measured one from the Crystallography Open Database"}, "values": {"sites": {"Cs1": {"Vzz_1e21_V_per_m2": -7.69, "asymmetry": 0.0, "isotope": "133Cs", "quadrupole_coupling_size_MHz": 0.638, "highest_NQR_line_MHz": 0.137}, "Cs2": {"Vzz_1e21_V_per_m2": -3.07, "asymmetry": 0.2, "isotope": "133Cs", "quadrupole_coupling_size_MHz": 0.255, "highest_NQR_line_MHz": 0.054}, "Pb": {"Vzz_1e21_V_per_m2": -1.08, "asymmetry": 0.0}, "Br": {"Vzz_1e21_V_per_m2": 10.4, "asymmetry": 0.22, "Vzz_axis": "towards a neighbouring Pb", "isotope": "79Br", "quadrupole_coupling_size_MHz": 77.8, "highest_NQR_line_MHz": 39.2}}}, "ground_state": {"method": "r²SCAN+rVV10", "program": "dft", "energy_above_hull_meV_per_atom": 0, "magnetic_order": "none"}, "notes_on_the_results": {"notes": ["By Löwdin's projections, Br's p orbital along the axis of Vzz holds 1.74 electrons, and the two across it 1.84 each on average. These counts move charge from anions to cations, so they compare only between sites with like neighbours, and to about 0.03 electron. In our tests an imbalance of under 0.2 electron followed the gradient poorly."]}, "run_times": {"this_property": ["r²SCAN+rVV10 single point with electric field gradients (22 atoms, 54 k-points): 18 s on 16 vCPUs (AMD EPYC).", "r²SCAN+rVV10 single point (22 atoms, 54 k-points): 41 s on 16 vCPUs (Intel Xeon).", "Together these used 16 vCPU-minutes."]}}